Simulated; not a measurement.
{"formula": "Ta6Co16Si7", "space_group": "Fm-3m", "property": "shifts of the vibrations at Γ with pressure", "method": {"name": "harmonic modes at Γ, from force constants by displacements in r²SCAN, in cells with 2% less and more volume, with the shape and atoms relaxed, in the same magnetic order", "program": "The DFT code, with our own scripts for the modes and their slopes", "known_error": "In our only test on a metal, Sb, the slope was nearly twice the measured one, while in 14 insulators without moments, half of 62 measured slopes, all under 10 cm⁻¹ per GPa, were met within 0.4."}, "notes": ["A Grüneisen parameter is −d ln ν/d ln V, and a slope is that times the frequency over the bulk modulus, both at zero pressure and 0 K.", "In our tests, two codes' Grüneisen parameters differed by up to 0.15 for lines above 170 cm⁻¹, and mostly by up to 0.4 for those from 90 to 150, and none under 90 was compared. For a line near 90 cm⁻¹ that pressure softens fast, they were −5.9 and −4.4.", "In our tests on 20 non-magnetic metals in r²SCAN, 1.5 times the k-points along each axis changed the highest line's Grüneisen parameter by 3% or less in 18, and by 10 and 14% in the other two.", "The k-points can move a metal's low modes far: in our tests a denser mesh raised one by half in one metal, and made a large imaginary one real in another.", "The values leave out spin–orbit coupling.", "The remaining notes are on the crystal's structure and ground state.", "r²SCAN can give a metal moments that are too large, or that the real one lacks, and can choose the wrong order."], "caution": "Some of these results are doubtful; see the notes after them.", "values": {"highest_mode_slope_cm-1_per_GPa": 3.3, "highest_mode_gruneisen_parameter": 1.64, "least_gruneisen_parameter_of_modes_from_50_cm-1": 0.65, "modes": [{"frequency_cm-1": 93, "symmetry": "Eg", "allowed_in": "Raman", "gruneisen_parameter": 1.4, "slope_cm-1_per_GPa": 0.5, "kinetic_energy_and_motion": "Ta 97%"}, {"frequency_cm-1": 112, "symmetry": "T1u", "allowed_in": "infrared", "gruneisen_parameter": 2.6, "slope_cm-1_per_GPa": 1.2, "kinetic_energy_and_motion": "Ta 89%"}, {"frequency_cm-1": 113, "symmetry": "T2u", "allowed_in": "neither Raman nor infrared", "gruneisen_parameter": 2.2, "slope_cm-1_per_GPa": 1.0, "kinetic_energy_and_motion": "Ta 93%"}, {"frequency_cm-1": 117, "symmetry": "T1g", "allowed_in": "neither Raman nor infrared", "gruneisen_parameter": 1.9, "slope_cm-1_per_GPa": 0.9, "kinetic_energy_and_motion": "Ta 97%"}, {"frequency_cm-1": 138, "symmetry": "T2g", "allowed_in": "Raman", "gruneisen_parameter": 1.9, "slope_cm-1_per_GPa": 1.1, "kinetic_energy_and_motion": "Ta 89%"}, {"frequency_cm-1": 139, "symmetry": "A1g", "allowed_in": "Raman", "gruneisen_parameter": 2.8, "slope_cm-1_per_GPa": 1.6, "kinetic_energy_and_motion": "Ta 100%"}, {"frequency_cm-1": 139, "symmetry": "T1u", "allowed_in": "infrared", "gruneisen_parameter": 2.6, "slope_cm-1_per_GPa": 1.5, "kinetic_energy_and_motion": "Ta 54%, Co 40%"}, {"frequency_cm-1": 170, "symmetry": "Eu", "allowed_in": "neither Raman nor infrared", "gruneisen_parameter": 1.64, "slope_cm-1_per_GPa": 1.1, "kinetic_energy_and_motion": "Co 98%"}, {"frequency_cm-1": 177, "symmetry": "T1g", "allowed_in": "neither Raman nor infrared", "gruneisen_parameter": 1.74, "slope_cm-1_per_GPa": 1.3, "kinetic_energy_and_motion": "Co 97%"}, {"frequency_cm-1": 181, "symmetry": "T2g", "allowed_in": "Raman", "gruneisen_parameter": 2.23, "slope_cm-1_per_GPa": 1.7, "kinetic_energy_and_motion": "Co 90%"}, {"frequency_cm-1": 183, "symmetry": "T1u", "allowed_in": "infrared", "gruneisen_parameter": 1.66, "slope_cm-1_per_GPa": 1.2, "kinetic_energy_and_motion": "Co 92%"}, {"frequency_cm-1": 200, "symmetry": "T2u", "allowed_in": "neither Raman nor infrared", "gruneisen_parameter": 1.65, "slope_cm-1_per_GPa": 1.4, "kinetic_energy_and_motion": "Co 79%, Si 20%"}, {"frequency_cm-1": 215, "symmetry": "Eu", "allowed_in": "neither Raman nor infrared", "gruneisen_parameter": 1.15, "slope_cm-1_per_GPa": 1.0, "kinetic_energy_and_motion": "Co 79%, Si 21%"}, {"frequency_cm-1": 218, "symmetry": "T2g", "allowed_in": "Raman", "gruneisen_parameter": 1.8, "slope_cm-1_per_GPa": 1.6, "kinetic_energy_and_motion": "Co 100%"}, {"frequency_cm-1": 228, "symmetry": "T1u", "allowed_in": "infrared", "gruneisen_parameter": 1.38, "slope_cm-1_per_GPa": 1.3, "kinetic_energy_and_motion": "Co 86%"}, {"frequency_cm-1": 234, "symmetry": "Eg", "allowed_in": "Raman", "gruneisen_parameter": 1.8, "slope_cm-1_per_GPa": 1.7, "kinetic_energy_and_motion": "Co 97%"}, {"frequency_cm-1": 239, "symmetry": "T2u", "allowed_in": "neither Raman nor infrared", "gruneisen_parameter": 1.38, "slope_cm-1_per_GPa": 1.4, "kinetic_energy_and_motion": "Co 69%, Si 27%"}, {"frequency_cm-1": 247, "symmetry": "T2g", "allowed_in": "Raman", "gruneisen_parameter": 1.76, "slope_cm-1_per_GPa": 1.8, "kinetic_energy_and_motion": "Co 100%"}, {"frequency_cm-1": 254, "symmetry": "T1u", "allowed_in": "infrared", "gruneisen_parameter": 1.38, "slope_cm-1_per_GPa": 1.4, "kinetic_energy_and_motion": "Co 60%, Si 39%"}, {"frequency_cm-1": 258, "symmetry": "A2u", "allowed_in": "neither Raman nor infrared", "gruneisen_parameter": 0.65, "slope_cm-1_per_GPa": 0.7, "kinetic_energy_and_motion": "Co 99%"}, {"frequency_cm-1": 258, "symmetry": "T1g", "allowed_in": "neither Raman nor infrared", "gruneisen_parameter": 1.78, "slope_cm-1_per_GPa": 1.9, "kinetic_energy_and_motion": "Co 100%"}, {"frequency_cm-1": 289, "symmetry": "A1g", "allowed_in": "Raman", "gruneisen_parameter": 0.92, "slope_cm-1_per_GPa": 1.1, "kinetic_energy_and_motion": "Co 100%"}, {"frequency_cm-1": 291, "symmetry": "A2u", "allowed_in": "neither Raman nor infrared", "gruneisen_parameter": 1.2, "slope_cm-1_per_GPa": 1.4, "kinetic_energy_and_motion": "Co 100%"}, {"frequency_cm-1": 316, "symmetry": "Eg", "allowed_in": "Raman", "gruneisen_parameter": 1.56, "slope_cm-1_per_GPa": 2.0, "kinetic_energy_and_motion": "Co 100%"}, {"frequency_cm-1": 322, "symmetry": "T1u", "allowed_in": "infrared", "gruneisen_parameter": 1.81, "slope_cm-1_per_GPa": 2.4, "kinetic_energy_and_motion": "Si 89%; stretches Co–Si"}, {"frequency_cm-1": 323, "symmetry": "T2u", "allowed_in": "neither Raman nor infrared", "gruneisen_parameter": 1.96, "slope_cm-1_per_GPa": 2.6, "kinetic_energy_and_motion": "Si 74%, Co 26%; stretches Co–Si"}, {"frequency_cm-1": 328, "symmetry": "A1g", "allowed_in": "Raman", "gruneisen_parameter": 1.55, "slope_cm-1_per_GPa": 2.1, "kinetic_energy_and_motion": "Co 100%"}, {"frequency_cm-1": 337, "symmetry": "T2g", "allowed_in": "Raman", "gruneisen_parameter": 1.48, "slope_cm-1_per_GPa": 2.0, "kinetic_energy_and_motion": "Co 100%"}, {"frequency_cm-1": 376, "symmetry": "T1u", "allowed_in": "infrared", "gruneisen_parameter": 1.8, "slope_cm-1_per_GPa": 2.8, "kinetic_energy_and_motion": "Si 92%; stretches Co–Si"}, {"frequency_cm-1": 396, "symmetry": "T2u", "allowed_in": "neither Raman nor infrared", "gruneisen_parameter": 1.81, "slope_cm-1_per_GPa": 3.0, "kinetic_energy_and_motion": "Si 75%, Co 24%; stretches Co–Si"}, {"frequency_cm-1": 417, "symmetry": "T1u", "allowed_in": "infrared", "gruneisen_parameter": 1.88, "slope_cm-1_per_GPa": 3.2, "kinetic_energy_and_motion": "Si 66%, Co 34%; stretches Co–Si"}, {"frequency_cm-1": 464, "symmetry": "A2u", "allowed_in": "neither Raman nor infrared", "gruneisen_parameter": 1.74, "slope_cm-1_per_GPa": 3.3, "kinetic_energy_and_motion": "Si 99%; stretches Co–Si"}, {"frequency_cm-1": 482, "symmetry": "T1u", "allowed_in": "infrared", "gruneisen_parameter": 1.69, "slope_cm-1_per_GPa": 3.3, "kinetic_energy_and_motion": "Si 77%, Co 23%; stretches Co–Si"}, {"frequency_cm-1": 491, "symmetry": "Eu", "allowed_in": "neither Raman nor infrared", "gruneisen_parameter": 1.64, "slope_cm-1_per_GPa": 3.3, "kinetic_energy_and_motion": "Si 78%, Co 22%; stretches Co–Si"}], "bulk_modulus_GPa": 244}, "structure": {"cell": {"a": 11.122}, "sites": [["Ta", "24e", 0.2968, 0, 0], ["Co", "32f", 0.1183, 0.1183, 0.1183], ["Co", "32f", 0.3295, 0.3295, 0.3295], ["Si", "4a", 0, 0, 0], ["Si", "24d", 0, 0.25, 0.25]], "relaxed_in": "r²SCAN", "starting_structure": "a calculated one from the Materials Project"}, "ground_state": {"method": "r²SCAN", "program": "dft", "energy_above_hull_meV_per_atom": 0, "magnetic_order": "antiferromagnetic", "kind_of_order_is_decided_in_this_method": false}, "notes_on_the_results": {"notes": ["If it's really a metal, free electrons largely hide the infrared lines.", "A separate calculation of its harmonic spectrum, by frozen waves, found no imaginary mode at its own wavevectors.", "The remaining notes are on the crystal's structure and ground state.", "The magnetic order is undecided, since the lowest states are too close to rank with confidence."]}, "run_times": {"this_property": ["r²SCAN relaxation in a fixed cell, 3 runs (29 atoms, 7×7×7 k-mesh, spin-polarised): from 52 s (1 step) to 2.0 min (4 steps) on 16 vCPUs (AMD EPYC), summing to 4.6 min.", "r²SCAN finite-difference Γ-point phonons with their ground state, 3 runs (29 atoms, 7×7×7 k-mesh, spin-polarised): 77 to 78 min each on 16 vCPUs (AMD EPYC), summing to 3.9 h.", "Together these used 63 vCPU-hours."]}}